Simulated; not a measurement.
{"formula": "Mg14CoSb", "space_group": "P-6m2", "property": "altermagnetism and spin splitting", "method": {"name": "r²SCAN", "program": "dft", "known_error": "Its classing of a given order agreed with a second analysis for all 137 antiferromagnets in our tests, so it is as sure as the calculated order and structure."}, "notes": ["The values leave out spin–orbit coupling.", "The remaining notes are on the crystal's structure and ground state.", "r²SCAN puts the magnetic metals Cr, Fe and Co too low in energy beside many of their compounds, so one that has been made can seem unstable, most of all where that element is among its competing phases.", "r²SCAN can give a metal moments that are too large, or that the real one lacks, and can choose the wrong order."], "caution": "The crystal's structure or ground state is in some doubt; see the notes after the results.", "structure": {"cell": {"a": 6.264, "c": 10.115}, "sites": [["Mg", "2g", 0, 0, 0.2517], ["Mg", "3j", 0.8351, 0.1649, 0], ["Mg", "3k", 0.8329, 0.1671, 0.5], ["Mg", "6n", 0.4966, 0.5034, 0.2373], ["Co", "1c", "1/3", "2/3", 0], ["Sb", "1d", "1/3", "2/3", 0.5]], "relaxed_in": "r²SCAN", "starting_structure": "a calculated one from the Alexandria database"}, "values": {"is_altermagnet": false, "largest_spin_moment_within_a_sphere_μB": 1.84}, "ground_state": {"method": "r²SCAN", "program": "dft", "energy_above_hull_meV_per_atom": 114, "magnetic_order": "antiferromagnetic"}, "notes_on_the_results": {"notes": ["In the calculated order, spins are opposed in 2/3 of the Co–Co pairs at 6.26 Å. The real crystal's pattern can be another.", "It isn't an altermagnet, since a translation takes one spin's atoms to the other's, which makes the two spins' bands the same at every k-point. None of the orders that were searched is one.", "The remaining notes are on the crystal's structure and ground state.", "In its magnetic order, a distortion strains the crystal by up to 0.2% and shifts atoms by up to 0.02 Å, which is averaged out in the structure that is given."]}}